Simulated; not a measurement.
{"formula": "MgMnTiS4", "space_group": "Imma", "property": "lattice thermal conductivity", "of": {"temperature_K": 300}, "method": {"name": "the phonons' Boltzmann equation with three-phonon, four-phonon and isotope scattering but none by electrons or spins, and wave-like tunnelling between branches, on forces from r²SCAN", "program": "The DFT code, phono3py 4.13 and FourPhonon 1.3, with our own scripts for the force constants", "known_error": "In our test on six metals, against the lattice's part in published calculations that have the electrons' scattering, three came within 15% and three were about 2 to 4 times too high, and four carbides and nitrides that we checked for their high values were 4 to 9 times too high."}, "notes": ["The crystal is taken as perfectly ordered, and any mixing of its elements on one kind of site, as in a solid solution, would usually lower the conductivity, and greatly if their masses differ widely.", "The conductivity is a mean over directions, for the perfect lattice as it is at 0 K, whether or not that survives to this temperature.", "The force constants were fitted to the forces in 100 randomly displaced supercells, without the long-range forces of Born charges, which need a gap.", "The forces are those of the ferromagnetic state that was calculated, at 0 K. Heat that the spins carry is left out, and so is their scattering of phonons. That scattering would lower the lattice's part, above all where the spins are disordered.", "In r²SCAN the crystal has no gap, or one of under 0.1 eV. Heat that electrons carry, which is most of a good metal's, is left out, and so is their scattering of phonons. In our test, InAs, InSb and black phosphorus, whose calculated gaps are under 0.1 eV, came within 13% of their measured conductivities. Cu, TiC and θ-TaN came within 15% of the lattice's part in published calculations that have that scattering, but W was 4 times as high. Al was about 2 to 3.5 times as high as published even without it. TiN, HfN, TaC and NbC, which were checked for their high values, were 4 to 9 times as high as published lattice parts.", "The strongest bonds set the cubic forces' share, which says little of a loosely held atom.", "The carriers' medians are weighted by the heat that each mode carries, and that of the free path needn't be the product of the other two. These medians follow whichever modes still carry the heat, so more scattering can raise them.", "Branches are counted from the lowest at each wavevector.", "The phonons' mesh has 630 wavevectors, and a listed mode's share of the heat is that of all its equivalent wavevectors together. The modes nearest Γ also stand for the longer waves that the mesh misses, so their shares, and those of the lowest frequencies, depend on the mesh.", "Tunnelling between branches is in the conductivity, and is left out of the shares of the heat and of the medians.", "An element's sites are numbered in the order in which the structure lists them.", "The heat capacity and the diffusivity too are the vibrations' alone.", "The supercells' electrons are smeared by 0.2 eV, which weakens any anomaly that comes from the Fermi surface.", "Wavevectors q are in the reciprocal axes of the conventional cell.", "The remaining notes are on the crystal's structure and ground state.", "Without a U, r²SCAN can turn an insulating sulfide or selenide with moments into a metal, as r²SCAN did GaV₄S₈ in our tests, though most such metals had no gap in HSE06 either.", "r²SCAN can give a metal moments that are too large, or that the real one lacks, and can choose the wrong order."], "caution": "Some of these results are doubtful; see the notes after them.", "structure": {"cell": {"a": 7.204, "b": 7.275, "c": 10.691}, "sites": [["Mg", "4e", 0, 0.25, 0.6147], ["Mn", "4a", 0, 0, 0], ["Ti", "4c", 0.25, 0.25, 0.25], ["S", "8h", 0, 0.0188, 0.247], ["S", "8i", 0.2317, 0.25, 0.0208]], "relaxed_in": "r²SCAN", "starting_structure": "a calculated one from the Materials Project"}, "values": {"conductivity_W_per_m_K": 2.7, "conductivity_by_axis_W_per_m_K": {"a": 3.0, "b": 2.5, "c": 2.6}, "isotopically_pure_conductivity_W_per_m_K": 2.7, "conductivity_in_100_nm_grains_W_per_m_K": 1.9, "conductivity_by_axis_within_one_100_nm_grain_W_per_m_K": {"a": 2.1, "b": 1.7, "c": 1.8}, "frequency_below_which_heat_is_carried_in_100_nm_grains_cm-1": {"50%": 52, "90%": 188}, "percent_of_heat_by_the_lowest_three_branches_in_100_nm_grains": 74, "lattice_thermal_diffusivity_mm2_per_s": 1.4, "isochoric_heat_capacity_MJ_per_m3_K": 1.88, "heat_carriers": {"median_free_path_nm": 42, "median_speed_km_per_s": 3.0, "median_lifetime_ps": 12, "percent_of_heat_capacity_that_carries_half_the_heat": 0.42}, "frequency_below_which_heat_is_carried_cm-1": {"50%": 41, "90%": 133}, "percent_of_heat_by_frequency_cm-1": {"0 to 25": 22, "25 to 50": 43, "50 to 75": 18, "75 to 100": 2, "100 to 125": 4, "125 to 150": 3, "150 to 175": 2, "175 to 200": 1, "200 to 225": 2, "over 225": 4}, "percent_of_heat_by_branch": {"1": 27, "2": 37, "3": 19, "4": 1, "5": 0, "6": 0, "7 to 42": 15}, "modes_that_carry_the_most_heat": [{"branch": 3, "at": "q = (0, 1/7, 0)", "equivalent_wavevectors": 2, "frequency_cm-1": 39, "speed_km_per_s": 5.7, "lifetime_ps": 34, "percent_of_heat": 4.7}, {"branch": 2, "at": "q = (1/9, 0, 0)", "equivalent_wavevectors": 2, "frequency_cm-1": 18, "speed_km_per_s": 3.5, "lifetime_ps": 100, "percent_of_heat": 3.6}, {"branch": 2, "at": "q = (1/9, 1/7, 1/5)", "equivalent_wavevectors": 8, "frequency_cm-1": 35, "speed_km_per_s": 3.3, "lifetime_ps": 28, "percent_of_heat": 3.5}, {"branch": 1, "at": "q = (0, 0, 1/5)", "equivalent_wavevectors": 2, "frequency_cm-1": 21, "speed_km_per_s": 3.3, "lifetime_ps": 79, "percent_of_heat": 3.5}, {"branch": 3, "at": "q = (1/9, 0, 0)", "equivalent_wavevectors": 2, "frequency_cm-1": 32, "speed_km_per_s": 6.0, "lifetime_ps": 29, "percent_of_heat": 3.1}, {"branch": 2, "at": "q = (0, 1/7, 0)", "equivalent_wavevectors": 2, "frequency_cm-1": 23, "speed_km_per_s": 3.4, "lifetime_ps": 57, "percent_of_heat": 2.8}, {"branch": 2, "at": "q = (0, 0, 1/5)", "equivalent_wavevectors": 2, "frequency_cm-1": 22, "speed_km_per_s": 3.4, "lifetime_ps": 60, "percent_of_heat": 2.7}, {"branch": 2, "at": "q = (1/9, 0, 1/5)", "equivalent_wavevectors": 4, "frequency_cm-1": 24, "speed_km_per_s": 3.1, "lifetime_ps": 43, "percent_of_heat": 2.7}], "heat_capacity_weighted_anharmonic_linewidth_percent_of_frequency": 4.4, "cubic_forces_at_classical_thermal_displacements_percent_of_harmonic": 21, "four_phonon_percent_of_heat_carrying_phonons_scattering": 9, "tunnelling_percent_of_conductivity": 14}, "ground_state": {"method": "r²SCAN", "program": "dft", "energy_above_hull_meV_per_atom": 67, "magnetic_order": "ferromagnetic", "kind_of_order_is_decided_in_this_method": false}, "notes_on_the_results": {"notes": ["The conductivity would be 9% higher without four-phonon scattering, and unchanged in the relaxation-time approximation.", "Our own correction for the longest sound waves, which phono3py's mesh samples poorly, gives 15% of the conductivity.", "The grains' walls are taken to scatter every phonon. The conductivity in grains includes 0.39 W/(m K) of tunnelling, which was calculated again with the walls' scattering added to the modes' widths. The values by axis within one grain include tunnelling.", "Tunnelling isn't calculated again for the mean values without four-phonon scattering and with one isotope of each element, but is held at 0.39 W/(m K).", "By the fitted force constants, the lowest optical mode at Γ is 79 cm⁻¹, moving the atoms mostly along c, with 77% of its kinetic energy on Mn and 15% on S (14% on S1); and the lowest mode of the waves that double the cell, at q = (0, 1/2, 1/2), is 49 cm⁻¹, with 45% of its kinetic energy on S (23% on S2 and 23% on S1), 28% on Ti and 21% on Mn. A mode can be low because its atoms are heavy, so these shares needn't show which atom is held most loosely.", "At 300 K its phonons are strongly damped. Heat then also shifts their frequencies, which is left out, and can change the value by a third or more.", "A separate calculation of its harmonic spectrum, by frozen waves, found no imaginary mode at its own wavevectors.", "The remaining notes are on the crystal's structure and ground state.", "The magnetic order is undecided, since the lowest states are too close to rank with confidence."]}, "run_times": {"this_property": ["Drawing of randomly displaced supercells: 1 s on 4 vCPUs (Intel Xeon).", "r²SCAN single point, 104 runs (spin-polarised): from 35 s (42 atoms, 24 k-points) to 6.0 min (70 atoms, 50 k-points) on 16 vCPUs, summing to 2.9 h.", "phono3py and FourPhonon, phonon Boltzmann transport with three-phonon scattering and randomly sampled four-phonon processes, after a fit of force constants to given forces (14 atoms, 630 three-phonon q-points): 3.9 min on 16 vCPUs (Intel Xeon).", "Together these used 48 vCPU-hours."]}}